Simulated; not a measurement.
{"material": "monolayer PdSe₂ on ZrSiS", "family": "contacts to monolayer semiconductors", "design": {"channel": "PdSe2", "contact": "ZrSiS", "face": null}, "system": "monolayer PdSe₂ on ZrSiS", "channel": "PdSe₂", "contact": "ZrSiS", "contact_structure": "ZrSiS type", "contact_face": "(001)", "method": "One unstrained sheet on a slab of the contact, relaxed in r²SCAN+rVV10 by our DFT code, with 0.1 eV of Gaussian smearing, from a structure that the learned potential PET-MAD had chosen and relaxed. The free sheet's HSE06 band edges, with spin–orbit shifts from r²SCAN in VASP, are placed by the electrostatic potential at the sheet's innermost atoms. The values are the cells' weighted mean.", "check_against_measurements": {"summary": "Against published spectra of 18 monolayers on clean conductors (such as those of Bruix et al.), hole barriers were 0.20 eV off (root mean square, and 0.64 at worst), and the change from one channel to another 0.13 eV off, while three monolayer transistors' electron barriers (Xing et al. and Liu et al.) were 0.16 to 0.63 eV under the calculated ones. The change from one contact to another is much less sure: in those spectra it was 0.23 eV off, no better than predicting no change (0.20), and in devices, mostly of thicker flakes that were calculated as one sheet, it was 0.34 eV off against 0.42, a gain that rests on one laboratory's series, with only 5 of 14 large calculated changes measured at half their size or more. One more measured contact gave no result, as its relaxation didn't settle. A later comparison, with one spectrum each of MoSSe, WSSe, PtTe₂, phosphorene, arsenene and PbI₂ (such as that of Sakano et al.), was worse: their hole barriers were 0.38 eV off (0.73 for phosphorene), and a change of channel 0.41 eV, against 0.73 for predicting none. Beyond those, only the dichalcogenides of Mo and W, PtSe₂, InSe and GaSe were compared. The other properties, the metallic compounds and most of the other contacts weren't.", "properties": {"electron barrier": {"bar": "missed, with an error of 0.23 eV in a change of contact in spectra, against 0.20 for predicting no change, though it met the bar in devices and, over all the spectra, for a change of channel", "least_change_taken_as_resolved": "0.45 eV"}, "hole barrier": {"bar": "missed, with an error of 0.23 eV in a change of contact in spectra, against 0.20 for predicting no change, though it met the bar in devices and, over all the spectra, for a change of channel", "least_change_taken_as_resolved": "0.45 eV"}}, "failed": {"a barrier's change between two contacts, against spectra": "an error in a change of 0.23 eV, against a bar of 0.40 and 0.20 for predicting no change, though it beat that against devices"}}, "limits": "This is an ideal, clean and static contact to an undoped sheet, unlike a metal that is evaporated straight onto one. The free sheet's edges are moved rigidly, which leaves out the contact's screening of the gap and the mixing of their states. Barriers read from transistors can be far lower. Only pure Fe, Co and Ni have spin, and no charge density wave is looked for, though a contact's free top layer can relax into one. The sheet can shift one thin slab's work function by up to about 0.3 eV.", "definitions": "The electron barrier is the sheet's conduction edge less the Fermi level, and the hole barrier the Fermi level less its valence edge. The spacing is between the two facing planes of atoms. The work of separation parts the two without letting either relax.", "free_sheet": {"structure": "pentagonal", "lattice_A": [5.642, 5.847], "ionisation_energy_eV": 5.971, "electron_affinity_eV": 3.726}, "values": {"electron_barrier_eV": 1.099, "hole_barrier_eV": 1.146, "work_function_of_slab_underside_eV": 4.873, "vacuum_level_change_on_adding_sheet_eV": -0.013, "rigid_work_of_separation_J_per_m2": 0.305, "spacing_between_outer_planes_A": 2.995}, "cells": [{"contact_thickness": "2 layers", "contact_strains": [0.0429, 0.0063], "area_A2": 65.97, "weight": 1, "values": {"electron_barrier_eV": 1.099, "hole_barrier_eV": 1.146, "work_function_of_slab_underside_eV": 4.873, "vacuum_level_change_on_adding_sheet_eV": -0.013, "rigid_work_of_separation_J_per_m2": 0.305, "spacing_between_outer_planes_A": 2.995}, "largest_force_eV_per_A": 0.026, "structure_from_learned_potential": {"cell_A": [[5.642, 5.847, 0.0], [-5.642, 5.847, 0.0], [0.0, 0.0, 32.702]], "symbols": ["Se", "Se", "Pd", "Pd", "Se", "Se", "Se", "Se", "Pd", "Pd", "Se", "Se", "S", "S", "S", "S", "S", "Zr", "Zr", "Zr", "Zr", "Zr", "Si", "Si", "Si", "Si", "Si", "Si", "Si", "Si", "Si", "Si", "Zr", "Zr", "Zr", "Zr", "Zr", "S", "S", "S", "S", "S", "S", "S", "S", "S", "S", "Zr", "Zr", "Zr", "Zr", "Zr", "Si", "Si", "Si", "Si", "Si", "Si", "Si", "Si", "Si", "Si", "Zr", "Zr", "Zr", "Zr", "Zr", "S", "S", "S", "S", "S"], "positions_A": [[1.001, 6.143, 25.662], [2.551, 9.024, 25.702], [3.202, 6.836, 24.827], [6.043, 9.766, 24.885], [3.799, 10.399, 24.24], [5.416, 7.557, 24.111], [0.984, 11.974, 25.562], [2.658, 14.942, 25.5], [3.205, 12.674, 24.814], [6.034, 15.58, 24.757], [3.828, 16.319, 23.955], [5.452, 13.293, 24.071], [2.268, 7.029, 21.142], [1.117, 3.507, 21.139], [0.014, -0.03, 21.103], [-1.138, 8.183, 21.092], [-2.252, 4.687, 21.054], [0.011, 5.847, 20.201], [-1.125, 2.336, 20.197], [3.385, 4.676, 20.229], [-3.383, 7.015, 20.193], [1.133, 9.353, 20.189], [1.698, 5.26, 18.053], [0.564, 1.753, 18.046], [-0.568, 9.938, 18.049], [-1.689, 6.431, 18.045], [2.824, 8.767, 18.044], [0.566, 7.599, 18.054], [-0.561, 4.093, 18.055], [3.949, 6.428, 18.06], [2.82, 2.927, 18.058], [-3.95, 5.262, 18.05], [2.257, 7.016, 15.896], [1.128, 3.508, 15.896], [0.0, 0.0, 15.896], [-1.128, 8.185, 15.896], [-2.257, 4.677, 15.896], [0.0, 5.847, 15.038], [-1.128, 2.339, 15.038], [3.385, 4.677, 15.038], [-3.385, 7.016, 15.038], [1.128, 9.354, 15.038], [2.257, 7.016, 13.086], [1.128, 3.508, 13.086], [0.0, 0.0, 13.086], [-1.128, 8.185, 13.086], [-2.257, 4.677, 13.086], [0.0, 5.847, 12.228], [-1.128, 2.339, 12.228], [3.385, 4.677, 12.228], [-3.385, 7.016, 12.228], [1.128, 9.354, 12.228], [1.692, 5.262, 10.072], [0.564, 1.754, 10.072], [-0.564, 9.939, 10.072], [-1.692, 6.431, 10.072], [2.821, 8.77, 10.072], [0.564, 7.6, 10.072], [-0.564, 4.093, 10.072], [3.949, 6.431, 10.072], [2.821, 2.923, 10.072], [-3.949, 5.262, 10.072], [2.257, 7.016, 7.918], [1.128, 3.508, 7.918], [0.0, 0.0, 7.918], [-1.128, 8.185, 7.918], [-2.257, 4.677, 7.918], [0.0, 5.847, 7.0], [-1.128, 2.339, 7.0], [3.385, 4.677, 7.0], [-3.385, 7.016, 7.0], [1.128, 9.354, 7.0]]}, "structure_after_dft": {"cell_A": [[5.642, 5.847, 0.0], [-5.642, 5.847, 0.0], [0.0, 0.0, 32.702]], "symbols": ["Se", "Se", "Pd", "Pd", "Se", "Se", "Se", "Se", "Pd", "Pd", "Se", "Se", "S", "S", "S", "S", "S", "Zr", "Zr", "Zr", "Zr", "Zr", "Si", "Si", "Si", "Si", "Si", "Si", "Si", "Si", "Si", "Si", "Zr", "Zr", "Zr", "Zr", "Zr", "S", "S", "S", "S", "S", "S", "S", "S", "S", "S", "Zr", "Zr", "Zr", "Zr", "Zr", "Si", "Si", "Si", "Si", "Si", "Si", "Si", "Si", "Si", "Si", "Zr", "Zr", "Zr", "Zr", "Zr", "S", "S", "S", "S", "S"], "positions_A": [[1.006, 6.125, 25.705], [2.526, 8.998, 25.725], [3.198, 6.817, 24.86], [6.048, 9.749, 24.952], [3.812, 10.379, 24.272], [5.401, 7.565, 24.146], [0.997, 11.938, 25.554], [2.669, 14.908, 25.52], [3.212, 12.653, 24.825], [6.033, 15.561, 24.745], [3.823, 16.316, 23.962], [5.459, 13.273, 24.074], [2.268, 7.041, 21.158], [1.118, 3.52, 21.151], [0.017, -0.026, 21.12], [-1.144, 8.191, 21.104], [-2.258, 4.703, 21.057], [0.008, 5.853, 20.192], [-1.125, 2.34, 20.195], [3.383, 4.683, 20.22], [-3.387, 7.022, 20.187], [1.128, 9.359, 20.188], [1.696, 5.264, 18.052], [0.564, 1.757, 18.045], [-0.569, 9.942, 18.048], [-1.692, 6.436, 18.042], [2.823, 8.769, 18.044], [0.565, 7.603, 18.054], [-0.561, 4.095, 18.055], [3.95, 6.431, 18.062], [2.82, 2.931, 18.059], [-3.95, 5.265, 18.05], [2.257, 7.016, 15.881], [1.128, 3.508, 15.881], [0.0, 0.0, 15.881], [-1.128, 8.185, 15.881], [-2.257, 4.677, 15.881], [0.0, 5.847, 15.033], [-1.128, 2.339, 15.033], [3.385, 4.677, 15.033], [-3.385, 7.016, 15.033], [1.128, 9.354, 15.033], [2.257, 7.016, 13.083], [1.128, 3.508, 13.083], [0.0, 0.0, 13.083], [-1.128, 8.185, 13.083], [-2.257, 4.677, 13.083], [0.0, 5.847, 12.237], [-1.128, 2.339, 12.237], [3.385, 4.677, 12.237], [-3.385, 7.016, 12.237], [1.128, 9.354, 12.237], [1.692, 5.262, 10.066], [0.564, 1.754, 10.066], [-0.564, 9.939, 10.066], [-1.692, 6.431, 10.066], [2.821, 8.77, 10.066], [0.564, 7.6, 10.066], [-0.564, 4.093, 10.066], [3.949, 6.431, 10.066], [2.821, 2.923, 10.066], [-3.949, 5.262, 10.066], [2.257, 7.016, 7.921], [1.128, 3.508, 7.921], [0.0, 0.0, 7.921], [-1.128, 8.185, 7.921], [-2.257, 4.677, 7.921], [0.0, 5.847, 6.979], [-1.128, 2.339, 6.979], [3.385, 4.677, 6.979], [-3.385, 7.016, 6.979], [1.128, 9.354, 6.979]]}}], "run_times": ["starting structure from the learned potential PET-MAD (72 atoms): 51 s on 16 vCPUs (Intel Xeon).", "r²SCAN+rVV10 relaxation in our DFT code (72 atoms): 195 s on 16 vCPUs (AMD EPYC).", "r²SCAN+rVV10 single point in our DFT code (72 atoms): 92 s on 60 vCPUs (Intel Xeon).", "r²SCAN+rVV10 single points on the whole and its two parts in our DFT code (72 atoms): 198 s on 16 vCPUs (AMD EPYC)."]}